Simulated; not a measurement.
{"formula": "YCoZn", "space_group": "C2/m", "property": "plasma frequency and Fermi velocity", "method": {"name": "r²SCAN", "program": "The DFT code and BoltzTraP2 26.3.1", "known_error": "In our tests on 28 metals, its plasma frequencies missed the measured ones by 13% in the median and were mostly too high, most of all in the magnets Fe and FeSn, at 1.7 and 2.6 times the measured."}, "notes": ["BoltzTraP2 interpolated the bands from 3977 irreducible k-points. The sums over the Fermi surface are at 300 K, without spin–orbit coupling. The plasma frequency is Drude's, unscreened. All electrons are taken to have one mean free path λ, which isn't calculated. Correlations that make electrons heavier are left out.", "These are the figures of the magnetic order that is given, and can change much with that order.", "The remaining notes are on the crystal's structure and ground state.", "r²SCAN puts the magnetic metals Cr, Fe and Co too low in energy beside many of their compounds, so one that has been made can seem unstable, most of all where that element is among its competing phases.", "r²SCAN can give a metal moments that are too large, or that the real one lacks, and can choose the wrong order."], "caution": "The crystal's structure or ground state is in some doubt; see the notes after the results.", "structure": {"cell": {"a": 9.936, "b": 4.311, "c": 6.924, "beta": 133.22}, "sites": [["Y", "4i", 0.054, 0, 0.3046], ["Co", "4i", 0.3522, 0, 0.2929], ["Zn", "4i", 0.3265, 0, 0.8961]], "relaxed_in": "r²SCAN", "starting_structure": "a calculated one from the Alexandria database"}, "values": {"plasma_frequency_eV": 3.31, "rms_fermi_velocity_1e5_m_per_s": 3.63, "resistivity_times_mean_free_path_1e-16_ohm_m2": 18.5, "lowest_plasma_frequency_eV": 2.78, "highest_plasma_frequency_eV": 4.05, "resistivity_times_mean_free_path_along_best_axis_1e-16_ohm_m2": 13.3, "resistivity_times_mean_free_path_along_worst_axis_1e-16_ohm_m2": 23.7, "spin_polarisation_of_current_percent": 54}, "ground_state": {"method": "r²SCAN", "program": "dft", "energy_above_hull_meV_per_atom": 86, "magnetic_order": "ferromagnetic", "kind_of_order_is_decided_in_this_method": false}, "notes_on_the_results": {"notes": ["The plasma frequency is 4.05 eV along b, 2.96 at 13° from c and 2.78 at 13° from the normal to the bc plane, with a root mean square of 3.31.", "The resistivity times λ is 13.3 × 10⁻¹⁶ Ω m² along b, 22.3 along c and 23.7 normal to the bc plane, with a harmonic mean of 18.5.", "The mean plasma frequency is 2.90 eV for the majority spin and 1.60 eV for the minority spin, which add in squares. In these sums the two spins have 0.30 and 0.27 states per eV and atom, with root-mean-square velocities of 4.40 and 2.53 × 10⁵ m/s. With one relaxation time, the current's spin polarisation is 54%, in favour of the majority spin.", "The remaining notes are on the crystal's structure and ground state.", "The magnetic order is undecided, since the lowest states are too close to rank with confidence."]}, "run_times": {"this_property": ["r²SCAN single point with band energies, 11 runs (6 atoms, 864 k-points, spin-polarised): from 20 s (bands at 216 k-points) to 34 s (bands at 995 k-points) on 16 vCPUs, summing to 5.1 min.", "BoltzTraP2, band interpolation and Boltzmann transport, 3 runs (6 atoms, 10 bands): from 5 s (216 irreducible k-points) to 10 s (1,411 irreducible k-points) on 4 vCPUs (AMD EPYC), summing to 23 s.", "BoltzTraP2, band interpolation and Boltzmann transport (6 atoms, 10 bands, 3,977 irreducible k-points): 36 s on 32 vCPUs (AMD EPYC).", "Together these used 1.7 vCPU-hours."]}}